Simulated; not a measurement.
{"formula": "Er2Ru2O7", "space_group": "Fd-3m", "property": "phonon spectrum", "method": {"name": "harmonic phonons by finite displacements in r²SCAN", "program": "Our DFT code for the forces and phonopy 4.13 for the interpolation, with our own scripts for the force constants and sums", "known_error": "In our tests of r²SCAN on magnetic insulators, mostly with a U, the highest optical frequency at Γ, without any longitudinal shift, was typically 1% from the measured one and at worst 35% (17 crystals), and the entropy, which lacks the spins' part, up to 22% too low (4)."}, "notes": ["The force constants are from frozen waves at 4 distinct wavevectors, on a superlattice that is at least 14 Å across.", "The k-mesh stands for a supercell 43 Å across, and not the 48 or more that we aim at in a metal, to keep within our limits on one calculation's memory and time.", "Its magnetic state has less symmetry than its space group, as has any distortion that comes with it, which can split modes, and where it makes two kinds of one named point, the softer is listed.", "The sums over the modes are given whether or not the crystal survives to each temperature, and leave out anharmonicity, thermal expansion and the spins' part.", "The sums also lack the part of the 4f electrons that are held in the core.", "An instability between the calculated wavevectors could be missed, as could a weak one to a uniform strain.", "The Debye temperature is that of a Debye spectrum with the same mean frequency, and can lie far from the usual one, which rests on the sound waves.", "The dispersion's lines are in the reciprocal axes of the conventional cell, and run from Γ up to the wave that doubles the primitive cell. A point with * is interpolated, which is least sure for the lowest branches, and can make a real mode imaginary. The moments make some equivalent directions unlike. Each line is only one of those, and its indices don't say which. Without the LO–TO splitting, its longitudinal modes may be too low at ζ = 0, and any interpolated point is less sure.", "Our tests of these vibrations against measurement had no crystal with a partly filled 4f shell in the core.", "The remaining notes are on the crystal's structure and ground state.", "Er is calculated as trivalent, with its 4f electrons held in the core, so their moment and levels are left out. Its PAW file is pslibrary's, regenerated with an added f projector that was set by agreement with VASP.", "r²SCAN can choose the wrong magnetic order, or give one to a crystal that really has none."], "caution": "Some of these results are doubtful; see the notes after them.", "structure": {"origin_choice": 2, "cell": {"a": 10.08}, "sites": [["Er", "16c", 0, 0, 0], ["Ru", "16d", 0.5, 0.5, 0.5], ["O", "8a", 0.125, 0.125, 0.125], ["O", "48f", 0.4118, 0.125, 0.125]], "relaxed_in": "r²SCAN", "starting_structure": "a measured one from the Crystallography Open Database"}, "values": {"has_imaginary_modes": false, "highest_frequency_cm-1": 729, "optical_frequencies_at_gamma_cm-1": [63, 63, 65, 88, 90, 110, 112, 112, 139, 140, 140, 184, 188, 188, 221, 224, 235, 241, 241, 243, 256, 256, 262, 291, 306, 307, 307, 321, 331, 331, 335, 343, 343, 370, 381, 398, 402, 402, 424, 429, 429, 437, 479, 485, 491, 491, 494, 517, 555, 568, 568, 574, 577, 577, 586, 586, 594, 636, 642, 642, 710, 710, 712], "frequencies_at_zone_boundary_cm-1": {"L": [65, 67, 67, 78, 79, 94, 96, 116, 129, 130, 134, 135, 157, 174, 186, 187, 189, 190, 193, 211, 220, 223, 235, 246, 247, 267, 284, 300, 305, 309, 312, 327, 332, 334, 356, 359, 368, 369, 409, 417, 420, 426, 432, 433, 451, 459, 468, 472, 472, 488, 531, 540, 562, 576, 577, 583, 587, 600, 604, 619, 622, 640, 642, 711, 717, 718], "X": [69, 70, 83, 83, 87, 88, 110, 114, 115, 115, 145, 151, 176, 177, 190, 191, 191, 196, 196, 198, 199, 199, 206, 213, 274, 274, 284, 284, 307, 307, 308, 320, 334, 338, 360, 375, 376, 393, 394, 394, 434, 434, 434, 438, 438, 446, 469, 469, 469, 483, 523, 551, 571, 578, 578, 580, 592, 597, 597, 612, 628, 644, 679, 679, 718, 729]}, "dispersion_cm-1": {"(ζ, 0, 0)": {"ζ = 0": [0, 0, 0, 63, 63, 65, 88, 90, 110, 112, 112, 139, 140, 140, 184, 188, 188, 221, 224, 235, 241, 241, 243, 256, 256, 262, 291, 306, 307, 307, 321, 331, 331, 335, 343, 343, 370, 381, 398, 402, 402, 424, 429, 429, 437, 479, 485, 491, 491, 494, 517, 555, 568, 568, 574, 577, 577, 586, 586, 594, 636, 642, 642, 710, 710, 712], "ζ = 1/2*": [48, 49, 69, 70, 71, 87, 91, 101, 120, 123, 138, 138, 143, 158, 172, 174, 188, 212, 220, 221, 221, 225, 238, 241, 254, 273, 281, 298, 307, 310, 319, 322, 327, 329, 351, 354, 377, 391, 392, 400, 421, 425, 432, 433, 444, 464, 473, 477, 483, 487, 533, 544, 546, 573, 577, 578, 590, 591, 604, 613, 624, 631, 638, 703, 716, 720], "ζ = 1": [71, 71, 81, 83, 86, 87, 109, 112, 116, 117, 146, 148, 177, 177, 190, 192, 194, 195, 200, 201, 201, 202, 205, 211, 271, 272, 289, 289, 298, 298, 306, 310, 333, 333, 364, 368, 380, 385, 394, 407, 421, 430, 436, 439, 440, 441, 470, 472, 473, 477, 516, 532, 570, 577, 577, 586, 587, 592, 607, 607, 628, 634, 671, 678, 722, 727]}, "(ζ, ζ, 0)": {"ζ = 0": [0, 0, 0, 63, 63, 65, 88, 90, 110, 112, 112, 139, 140, 140, 184, 188, 188, 221, 224, 235, 241, 241, 243, 256, 256, 262, 291, 306, 307, 307, 321, 331, 331, 335, 343, 343, 370, 381, 398, 402, 402, 424, 429, 429, 437, 479, 485, 491, 491, 494, 517, 555, 568, 568, 574, 577, 577, 586, 586, 594, 636, 642, 642, 710, 710, 712], "ζ = 1/2*": [61, 65, 67, 73, 81, 88, 99, 110, 125, 130, 135, 145, 149, 168, 172, 173, 187, 200, 213, 215, 217, 222, 235, 243, 245, 275, 281, 292, 298, 311, 316, 317, 333, 336, 354, 362, 367, 386, 395, 418, 420, 423, 429, 432, 450, 461, 462, 474, 479, 482, 529, 544, 559, 575, 578, 580, 589, 599, 602, 605, 625, 637, 645, 706, 714, 721], "ζ = 1": [69, 70, 83, 83, 87, 88, 110, 114, 115, 115, 145, 151, 176, 177, 190, 191, 191, 196, 196, 198, 199, 199, 206, 213, 274, 274, 284, 284, 307, 307, 308, 320, 334, 338, 360, 375, 376, 393, 394, 394, 434, 434, 434, 438, 438, 446, 469, 469, 469, 483, 523, 551, 571, 578, 578, 580, 592, 597, 597, 612, 628, 644, 679, 679, 718, 729]}, "(ζ, ζ, ζ)": {"ζ = 0": [0, 0, 0, 63, 63, 65, 88, 90, 110, 112, 112, 139, 140, 140, 184, 188, 188, 221, 224, 235, 241, 241, 243, 256, 256, 262, 291, 306, 307, 307, 321, 331, 331, 335, 343, 343, 370, 381, 398, 402, 402, 424, 429, 429, 437, 479, 485, 491, 491, 494, 517, 555, 568, 568, 574, 577, 577, 586, 586, 594, 636, 642, 642, 710, 710, 712], "ζ = 1/4*": [45, 45, 64, 71, 72, 83, 92, 94, 119, 120, 136, 137, 140, 157, 179, 180, 183, 214, 215, 226, 229, 231, 243, 249, 251, 270, 281, 302, 307, 311, 319, 325, 330, 336, 348, 351, 370, 375, 407, 415, 417, 420, 426, 431, 448, 466, 477, 481, 484, 491, 534, 543, 549, 575, 577, 581, 584, 593, 598, 610, 630, 632, 642, 710, 714, 716], "ζ = 1/2": [65, 67, 67, 78, 79, 94, 96, 116, 129, 130, 134, 135, 157, 174, 186, 187, 189, 190, 193, 211, 220, 223, 235, 246, 247, 267, 284, 300, 305, 309, 312, 327, 332, 334, 356, 359, 368, 369, 409, 417, 420, 426, 432, 433, 451, 459, 468, 472, 472, 488, 531, 540, 562, 576, 577, 583, 587, 600, 604, 619, 622, 640, 642, 711, 717, 718]}}, "density_of_states": {"bin_width_cm-1": 40, "percent_of_modes": [0, 7, 6, 7, 7, 9, 4, 8, 6, 5, 8, 7, 2, 4, 9, 6, 1, 3, 1]}, "mean_frequency_cm-1": 352, "mean_frequency_by_element_cm-1": {"Er": 122, "Ru": 249, "O": 447}, "debye_temperature_of_the_mean_frequency_K": 675, "widest_gap_cm-1": 22, "branch_groups": [{"branches": 50, "range_cm-1": [0, 494], "kinetic_energy_percent": {"O": 53, "Er": 24, "Ru": 23}}, {"branches": 16, "range_cm-1": [516, 729], "kinetic_energy_percent": {"O": 96}}], "zero_point_energy_meV_per_atom": 65.4, "vibrational_free_energy_meV_per_atom": {"50 K": 65, "100 K": 64, "200 K": 54, "298 K": 37, "600 K": -50, "1000 K": -222}, "vibrational_entropy_J_per_K_mol_atoms": {"50 K": 1.5, "100 K": 5.0, "200 K": 12.9, "298 K": 19.8, "600 K": 34.9, "1000 K": 47.0}, "isochoric_heat_capacity_J_per_K_mol_atoms": {"50 K": 3.1, "100 K": 7.8, "200 K": 15.2, "298 K": 19.2, "600 K": 23.2, "1000 K": 24.3}, "isochoric_specific_heat_at_298_K_J_per_g_K": 0.325, "mean_on_site_force_constant_N_per_m": {"Er": 194, "Ru": 458, "O": 210}, "rms_displacement_along_one_axis_at_298_K_Å": {"Er": 0.072, "Ru": 0.051, "O": 0.071}, "rms_displacement_along_one_axis_at_0_K_Å": {"Er": 0.032, "Ru": 0.029, "O": 0.053}}, "ground_state": {"method": "r²SCAN", "program": "our DFT code", "energy_above_hull_meV_per_atom": 0, "magnetic_order_without_4f_moments": "antiferromagnetic", "kind_of_order_is_decided_in_this_method": false}, "notes_on_the_results": {"notes": ["With so small a gap the electrons are smeared by 0.15 eV, as a metal's are, which can put some of them across it.", "The band gap in r²SCAN is too small for Born charges, so the LO–TO splitting is left out near Γ, and the top of each band of modes may be too low. So may the highest frequency, and any gap between the bands may be too wide or not be real.", "The zone's boundary is listed only where a wave doubles the cell. The softest mode there has 99% of its kinetic energy on Er, and moves the atoms mostly across the wavevector. Er moves furthest.", "The forces are those of its calculated antiferromagnetic order at 0 K.", "The remaining notes are on the crystal's structure and ground state.", "The magnetic order is undecided, since the states that were compared may fill their orbitals differently.", "In its magnetic order, a distortion shifts atoms by up to 0.02 Å, which is averaged out in the structure that is given.", "Without a U, the gap in r²SCAN of a compound with moments on an open d shell can be several times too narrow.", "The ground state leaves out spin–orbit coupling, which is strong on Ru, and can change or remove the moments, and with them the order and any gap."]}, "run_times": {"this_property": ["Our DFT code, r²SCAN single point, 82 runs (spin-polarised): from 54 s (44 atoms, 108 k-points) to 4.9 min (88 atoms, 54 k-points) on 16 vCPUs, summing to 4.2 h.", "phonopy, phonon spectrum and thermal properties from given force constants (22 atoms): 3 s on 4 vCPUs (AMD EPYC).", "phonopy, phonon density of states from given force constants (22 atoms): 3 s on 4 vCPUs (AMD EPYC).", "phonopy, phonon dispersion from given force constants (22 atoms): 1 s on 4 vCPUs (AMD EPYC).", "Together these used 67 vCPU-hours."]}}